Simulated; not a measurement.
{"formula": "CaPtTeO6", "space_group": "P312", "property": "electric field gradients and quadrupole couplings", "method": {"name": "r²SCAN", "program": "our DFT code", "known_error": "In our tests on 74 crystals, 83 quadrupole couplings of various elements lay typically 10% from the measured ones, and within 25% four times in five, though small ones can be far off."}, "notes": ["The gradients are for atoms at rest. Vzz is the tensor's principal value of largest size. A coupling is the size of eQVzz/h, for the isotope's tabulated quadrupole moment Q (Stone, IAEA, INDC(NDS)-0833, 2021).", "Spin–orbit coupling is left out, which can move the gradients at and beside Pt and Te. In our tests it moved some heavy elements' by next to nothing, and Bi's in Bi₂Se₃ by over half.", "The remaining notes are on the crystal's structure and ground state.", "In our tests on compounds of Rh, Ir, Pd, Pt or Au with oxygen or a halogen, the gap in r²SCAN was typically 30 to 50% narrower than HSE06's, which may itself be too wide."], "structure": {"cell": {"a": 5.204, "c": 5.017}, "sites": [["Ca", "1a", 0, 0, 0], ["Pt", "1d", "1/3", "2/3", 0.5], ["Te", "1f", "2/3", "1/3", 0.5], ["O", "6l", 0.3677, 0.0099, 0.7133]], "relaxed_in": "r²SCAN", "starting_structure": "a calculated one, made by putting other elements into a structure from the Materials Project or the Crystallography Open Database and relaxing it with the learned potential PET-OMat"}, "values": {"sites": {"Ca": {"Vzz_1e21_V_per_m2": -1.66, "asymmetry": 0.0, "isotope": "43Ca", "quadrupole_coupling_size_MHz": 1.64, "highest_NQR_line_MHz": 0.351}, "Pt": {"Vzz_1e21_V_per_m2": null}, "Te": {"Vzz_1e21_V_per_m2": 7.29, "asymmetry": 0.0}, "O": {"Vzz_1e21_V_per_m2": -13.4, "asymmetry": 0.6, "Vzz_axis": "at 87° to its shortest bond (to Te)", "isotope": "17O", "quadrupole_coupling_size_MHz": 8.32, "highest_NQR_line_MHz": 2.35}}}, "ground_state": {"method": "r²SCAN", "program": "our DFT code", "energy_above_hull_meV_per_atom": 0, "magnetic_order": "none"}, "repeats": [{"of": "a calculation of field gradients", "report": ["Where the record gives no value, any figure that this repeat has for it isn't a value either.", "Electric field gradients at O, by VASP in r²SCAN, for the crystal at rest. Vzz is the tensor's principal value of largest size, in 10²¹ V/m², and η its asymmetry. C_Q is the size of eQVzz/h, for ¹⁷O, which has spin 5/2 and Q = −25.6 mb. Every atom is held where it was in our DFT code's calculation of the field gradients.", "O: Vzz = −13.8 at 87° to its shortest bond (to Te) and η = 0.60, so ¹⁷O has C_Q = 8.53 MHz and its highest NQR line at 2.41 MHz.", "Vzz at other sites: Ca −1.63, Pt +6.22, Te +7.34. Vzz at Pt is unsure, since it's what is left of large parts that cancel, on which our codes have disagreed.", "Spin–orbit coupling is left out, which can move the gradients at and beside Pt and Te.", "In our tests in r²SCAN, gradients of over 10²¹ V/m² differed between the two codes by 2.5% in the median, and by 14% or more at one site in ten.", "The number of sites follows from the structure, which the repeat holds, so it isn't checked."]}], "notes_on_the_results": {"notes": ["In 10²¹ V/m², Vzz comes out as −0.06 (asymmetry 0.00) at Pt. That isn't given as a value, since it's what is left of large parts that cancel, on which our codes have disagreed.", "By Löwdin's projections, O's p orbital along the axis of Vzz holds 1.88 electrons, and the two across it 1.56 each on average. These counts move charge from anions to cations, so they compare only between sites with like neighbours, and to about 0.03 electron. In our tests such counts followed large changes of a gradient, but not always those of about 10%."]}, "run_times": {"this_property": ["Our DFT code, r²SCAN single point with electric field gradients (9 atoms, 392 k-points): 11 s on 4 vCPUs (AMD EPYC).", "Our DFT code, r²SCAN single point (9 atoms, 392 k-points): 15 s on 4 vCPUs (AMD EPYC).", "Together these used 1.7 vCPU-minutes."]}}